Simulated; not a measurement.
{"formula": "Y5Co3", "space_group": "I4/mcm", "property": "magnetocrystalline anisotropy and orbital moments", "method": {"name": "r²SCAN with spin–orbit coupling, in the projected form, by second variation, summed by tetrahedra, without the spins' canting", "program": "dft", "known_error": "On 20 ferromagnetic metals in our tests, given their measured structures and orders, it had the measured easy direction for 16 and the anisotropy constant within a factor of two for 10, but another order can reverse its sign. r²SCAN has no unique form for spins that can tilt. On 60 random magnets with small cells, in the DFT code but with smearing, older PAW data and coarser k-meshes, the spin–orbit part in its multicollinear form, which we trust less, differed from the projected form's by a median of 21%, and had the other sign for 6."}, "notes": ["The anisotropy is for 0 K, and includes the dipolar energy. We haven't tested the orbital moments against measurements.", "The remaining notes are on the crystal's structure and ground state.", "r²SCAN puts the magnetic metals Cr, Fe and Co too low in energy beside many of their compounds, so one that has been made can seem unstable, most of all where that element is among its competing phases.", "r²SCAN can give a metal moments that are too large, or that the real one lacks, and can choose the wrong order."], "structure": {"cell": {"a": 7.139, "c": 14.472}, "sites": [["Y", "4c", 0, 0, 0], ["Y", "16l", 0.1764, 0.6764, 0.1458], ["Co", "4a", 0, 0, 0.25], ["Co", "8h", 0.3924, 0.8924, 0]], "relaxed_in": "r²SCAN", "starting_structure": "a calculated one from the Alexandria database"}, "values": {"anisotropy_constant_MJ_per_m3": -0.069, "anisotropy_energy_meV_per_magnetic_atom": -0.027, "easy_plane_at_right_angles_to": "c", "direction_is_clear_of_the_k_point_error": true, "spin_magnetisation_T": 0.07, "orbital_moments_μB": {"spins along c": {"Y1": -0.009, "Y2": -0.003, "Co1": 0.072, "Co2": 0.064}, "spins along a": {"Y1": -0.007, "Y2": -0.001, "Co1": 0.073, "Co2": 0.059}}}, "ground_state": {"method": "r²SCAN", "program": "dft", "energy_above_hull_meV_per_atom": 72, "magnetic_order": "ferrimagnetic"}, "notes_on_the_results": {"notes": ["In the calculated order, spins are parallel out to 4.11 Å, and opposed in all of the Co1–Co2 pairs at 4.64 Å and in none of the Co1–Co1 pairs at 5.05 Å. An element's sites are numbered as they come in the structure. The real crystal's pattern can be another.", "Spin–orbit coupling is added to the collinear state by second variation. In r²SCAN the spin moments within atomic spheres are Y1 −0.19, Y2 0.04, Co1 −1.36, Co2 1.24 μB.", "The spins lie in the plane at right angles to c. Along c they cost 0.0266 meV per magnetic atom more, so K = −0.069 MJ/m³, to within about 0.015 from the k-points and how they are summed.", "In meV per magnetic atom, the energy along a less that along c is made of −0.0130 from spin–orbit coupling in second variation with smearing, −0.0108 from removing the smearing and −0.0028 from the dipolar fields between the atoms (without a sample's shape). Half the change in each element's spin–orbit energy is Y −0.0346, Co +0.0223. That splits what two elements cause together equally between them, and would add up to the first part if second order were exact. The shares leave out what removing the smearing adds, so they are at best a rough guide to which element causes the anisotropy.", "Orbital moments are means over a site's atoms, projected on orthogonalised (Löwdin) atomic orbitals, in second variation, and positive where parallel to the atom's spin.", "The anisotropy field 2|K|/M would be 2.59 T, but no field, magnetic hardness or energy product is given as a value where μ₀M is under 0.2 T.", "The dipolar part is summed over the spin density of the run without spin–orbit coupling. It leaves out each atom's field on itself, taking an atom to be all the points that lie nearest to it. With touching spheres as the atoms, it would be −0.0052 meV per magnetic atom, in place of −0.0028.", "In its projected form, r²SCAN sees the spin density only along the direction that is being tested, so a tilt of the spins away from that direction has no exchange field. Symmetry lets the spins cant when they lie along some of these directions. The projected form leaves out the energy of that canting, which can exceed the whole anisotropy, and reverse its sign.", "The finest k-mesh has 1,176 points. The directions' energies are summed on it by tetrahedra, which have no smearing but converge more slowly with the k-mesh. The density, the spin and orbital moments and the elements' shares have a Gaussian smearing of 0.1 eV. The PAW data and the cutoff, of 561 eV, are the defaults of the DFT code."]}, "run_times": {"this_property": ["r²SCAN single point (16 atoms, 147 k-points, spin-polarised): 84 s on 4 vCPUs (Intel Xeon).", "NumPy and SciPy, dipolar sum over the spin density: 18 s on 4 vCPUs (Intel Xeon).", "r²SCAN single point with force-theorem magnetic anisotropy, continued from the converged state (16 atoms, 147 k-points, 1,176-point k-mesh for the non-self-consistent bands, spin-polarised): 9.0 min on 4 vCPUs (Intel Xeon).", "Together these used 43 vCPU-minutes."]}}